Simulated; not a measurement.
{"formula": "Cs5Am2S4ICl8", "space_group": "Immm", "property": "band gap", "method": {"name": "HSE06, without phonons or spin–orbit coupling", "program": "our DFT code", "known_error": "We have no test on such magnets, and in our tests on four magnetic dioxides of actinides HSE06 missed the measured gap by 0.3 eV on average."}, "notes": ["Whether the gap is direct is judged in the zone of the magnetic cell, which is twice as large as the crystal's primitive cell and folds its bands.", "With americium this gap may depend on the code: in our one test, of its diiodide, VASP's was 0.4 eV narrower than our DFT code's.", "Spin–orbit coupling, which is left out, splits a partly filled f shell, and may change this gap markedly.", "The remaining notes are on the crystal's structure and ground state.", "Nearly all the compounds of Am from which the hull is built are copies of like elements' compounds, so a missing competing phase is likelier than usual.", "A partly filled 5f shell has several states in r²SCAN, and a calculation can end in one that is up to 0.1 eV per atom above the lowest, with another gap and another ranking of the magnetic orders. In our tests against measurement, r²SCAN bound trivalent americium too weakly, by about 0.8 eV for each Am atom, and tetravalent by 0.4. So it can make americium divalent where it really isn't.", "The ground state's moments on americium are the spins alone, without the orbital moments that spin–orbit coupling brings. In trivalent americium, the usual kind, the orbital moment cancels the spin, so americium may really have no moment.", "r²SCAN puts the filled 5f levels of americium too high and the empty ones too low, so the real gap may be much wider than r²SCAN's, as it was by 1.5 to 2 eV in our tests of three dioxides.", "r²SCAN+rVV10 can choose the wrong magnetic order, or give one to a crystal that really has none."], "caution": "The crystal's structure or ground state is in some doubt; see the notes after the results.", "structure": {"cell": {"a": 7.361, "b": 10.492, "c": 17.371}, "sites": [["Cs", "2a", 0, 0, 0], ["Cs", "8l", 0, 0.2651, 0.3326], ["Am", "4j", 0.5, 0, 0.3862], ["S", "8n", 0.2499, 0.4044, 0], ["I", "2b", 0, 0.5, 0.5], ["Cl", "8l", 0, 0.2432, 0.1335], ["Cl", "8m", 0.2485, 0, 0.2746]], "relaxed_in": "r²SCAN+rVV10", "starting_structure": "a guess, made by putting other elements into another crystal's structure, with its cell estimated from like compounds, by learned potentials and a fit to DFT's volumes"}, "values": {"band_gap_eV": 0.89, "gap_type": "direct", "least_direct_gap_eV": 0.89, "band_gap_with_spin_orbit_eV": null}, "ground_state": {"method": "r²SCAN+rVV10", "program": "our DFT code", "energy_above_hull_meV_per_atom": 36, "band_gap_eV": 0.62, "band_gap_with_spin_orbit_eV": 0.54, "magnetic_order": "antiferromagnetic"}, "notes_on_the_results": {"notes": ["HSE06 with spin–orbit coupling isn't set up here for magnets. The change that the coupling makes in r²SCAN+rVV10 would leave a gap of 0.81 eV, but what it does to this partly filled shell there needn't hold in HSE06.", "The remaining notes are on the crystal's structure and ground state.", "The ground state's band edges weren't searched for again with spin–orbit coupling, so its gap with that may be too wide."]}, "run_times": {"this_property": ["Our DFT code, HSE06 single point with band energies, 2 runs (40 atoms, 6 k-points, bands at 5 k-points, spin-polarised): 45 to 73 min each on 32 vCPUs (Intel Xeon).", "Our DFT code, PBEsol+U single point, 2 runs (40 atoms, 3 k-points, spin-polarised): 59 s to 2.4 min each on 4 vCPUs (Intel Xeon).", "Our DFT code, PBEsol+U single point (40 atoms, 3 k-points, spin-polarised): 83 s on 16 vCPUs (Intel Xeon).", "Our DFT code, PBEsol+U search for the lowest filling of the orbitals (40 atoms, 3 k-points, spin-polarised, light settings): 5.3 min on 16 vCPUs (Intel Xeon).", "Together these used 65 vCPU-hours."]}}